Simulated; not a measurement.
{"formula": "PuIBr", "space_group": "C2/m", "property": "band gap", "method": {"name": "HSE06, without phonons or spin–orbit coupling", "program": "dft", "known_error": "We have no test on such magnets, and in our tests on four magnetic dioxides of actinides HSE06 missed the measured gap by 0.3 eV on average."}, "notes": ["The least direct gap is taken within one spin.", "HSE06 with spin–orbit coupling isn't set up here for magnets.", "Spin–orbit coupling, which is left out, splits a partly filled f shell, and may change this gap markedly.", "Coordinates of k are in the reciprocal axes of the conventional cell.", "The remaining notes are on the crystal's structure and ground state.", "A partly filled 5f shell has several states in r²SCAN, and a calculation can end in one that is up to 0.1 eV per atom above the lowest, with another gap and another ranking of the magnetic orders. In our tests, r²SCAN's volumes for metals with moments on plutonium ran from 6% too small to 10% too large. In our tests, r²SCAN put plutonium's dihalides, Pu₂Cl₅ and Pu₂Br₅ 50 to 150 meV per atom below mixtures of the metal and the trihalide. That is doubtful, since a study of the phase diagram of Pu and PuCl₃ found no lower chloride (Los Alamos report LADC-5728).", "The ground state's moments on plutonium are the spins alone, without the orbital moments that spin–orbit coupling brings. The real moments on plutonium, and their order, may be quite different, and in many such metals they vanish.", "DFT can miss strong correlation in the 5f bands of plutonium, so the real states at the Fermi level may be quite different.", "Without a U, r²SCAN+rVV10 can turn an insulating oxide or halide with moments into a metal.", "r²SCAN+rVV10 can give a metal moments that are too large, or that the real one lacks, and can choose the wrong order."], "caution": "The crystal's structure or ground state is in some doubt; see the notes after the results.", "structure": {"cell": {"a": 15.722, "b": 4.12, "c": 7.077, "beta": 114.8}, "sites": [["Pu", "4i", 0.2495, 0, 0.2618], ["I", "4i", 0.1091, 0, 0.7858], ["Br", "4i", 0.3797, 0, 0.7077]], "relaxed_in": "r²SCAN+rVV10", "starting_structure": "a calculated one from the Alexandria database"}, "values": {"band_gap_eV": 0.07, "gap_type": "indirect", "valence_top_at": "Γ", "conduction_bottom_at": "zone-boundary point k = (0.5, 0.5, −0.5)", "least_direct_gap_eV": 0.14, "least_direct_gap_at": "zone-boundary point k = (0.5, 0.5, −0.5)", "band_gap_with_spin_orbit_eV": null}, "ground_state": {"method": "r²SCAN+rVV10", "program": "dft", "energy_above_hull_meV_per_atom": 37, "band_gap_eV": 0.0, "band_gap_with_spin_orbit_eV": 0.0, "magnetic_order": "ferromagnetic", "kind_of_order_is_decided_in_this_method": false}, "notes_on_the_results": {"notes": ["Both edges belong to the majority spin.", "The remaining notes are on the crystal's structure and ground state.", "The magnetic order is undecided, since the lowest states are too close to rank with confidence."]}, "run_times": {"this_property": ["HSE06 single point with band energies, 4 runs (6 atoms, 80 k-points, spin-polarised): from 11 min to 42 min (both of those: bands at 8 k-points) on 16 vCPUs, summing to 2.1 h.", "PBEsol+U single point, 2 runs (6 atoms, 15 k-points, spin-polarised): 10 to 69 s each on 4 vCPUs (Intel Xeon).", "PBEsol+U search for the lowest filling of the orbitals (6 atoms, 15 k-points, spin-polarised, light settings): 28 s on 4 vCPUs (Intel Xeon).", "Together these used 34 vCPU-hours."]}}